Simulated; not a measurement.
{"formula": "EuZnB5O10", "space_group": "P2_1/c", "property": "effective masses", "method": {"name": "r²SCAN without spin–orbit coupling or phonons, as the bare bands' conductivity masses, averaged over each edge's carriers at 300 K", "program": "The DFT code and BoltzTraP2 26.3.1"}, "notes": ["A carrier's mass is the harmonic mean over directions.", "The distance to the next band is the least at one k-point, among the states within 0.1 eV of the edge.", "A density-of-states mass is that of one band with both spins which would hold as many carriers.", "Spin–orbit coupling on its heavy atoms can change the masses markedly.", "The moments are held in their order, which a real crystal may have lost at 300 K. Another order, even of nearly the same energy, can halve or double a heavy mass.", "Values are capped at 50 mₑ. A heavier mass is only rough, and the interpolation's noise can make it far too light.", "Coordinates of k are in the reciprocal axes of the conventional cell.", "The remaining notes are on the crystal's structure and ground state.", "r²SCAN puts Eu's filled 4f levels too high, which narrows the gap of a compound of divalent Eu or closes it, and its volume can be 5% too small. It also binds trivalent Eu too weakly, by about 0.6 eV for each Eu atom beyond its usual error, in our test against measurement.", "Beside the open 4f shell of trivalent Ce, Eu or Yb, the gap in r²SCAN usually opens at the 4f levels, and was 4 to 8 times too narrow in our tests on five oxides.", "r²SCAN can choose the wrong magnetic order, or give one to a crystal that really has none."], "caution": "Some of these results are doubtful; see the notes after them.", "values": {"electron_mass_mₑ": 27, "electron_masses_by_direction_mₑ": {"along b": 13, "along c": 36, "normal to the bc plane": "over 50"}, "electron_density_of_states_mass_mₑ": 13, "effective_density_of_conduction_states_at_300_K_per_cm3": 1.1e+21, "conduction_bottom_at": "near k = (0.03, 0.17, 0.01)", "distance_to_the_next_conduction_band_of_its_spin_eV": 0.0, "distance_to_the_conduction_bottom_of_the_other_spin_eV": 3.9, "hole_mass_mₑ": 12, "hole_masses_by_direction_mₑ": {"along b": 7.7, "at 10° from the normal to the bc plane": 14, "at 10° from c": 24}, "hole_density_of_states_mass_mₑ": 5.7, "effective_density_of_valence_states_at_300_K_per_cm3": 3.4e+20, "valence_top_at": "zone-boundary point k = (0.5, 0, 0)", "distance_to_the_next_valence_band_of_its_spin_eV": 0.0, "distance_to_the_valence_top_of_the_other_spin_eV": 0.15}, "structure": {"cell": {"a": 8.659, "b": 7.607, "c": 12.462, "beta": 131.17}, "sites": [["Eu", "4e", 0.0489, 0.1835, 0.2384], ["Zn", "4e", 0.4832, 0.5883, 0.8749], ["B", "4e", 0.0905, 0.6738, 0.6063], ["B", "4e", 0.1519, 0.6002, 0.9976], ["B", "4e", 0.2751, 0.0304, 0.0542], ["B", "4e", 0.3452, 0.5766, 0.2604], ["B", "4e", 0.4805, 0.1875, 0.9139], ["O", "4e", 0.0248, 0.7273, 0.9824], ["O", "4e", 0.0887, 0.1043, 0.9174], ["O", "4e", 0.1157, 0.5506, 0.8794], ["O", "4e", 0.1988, 0.7092, 0.2314], ["O", "4e", 0.2365, 0.5302, 0.6483], ["O", "4e", 0.3124, 0.5348, 0.1293], ["O", "4e", 0.3175, 0.088, 0.8062], ["O", "4e", 0.3237, 0.6271, 0.5079], ["O", "4e", 0.4273, 0.1517, 0.4315], ["O", "4e", 0.4494, 0.1497, 0.1326]], "relaxed_in": "r²SCAN", "starting_structure": "a measured one from the Crystallography Open Database"}, "ground_state": {"method": "r²SCAN", "program": "dft", "energy_above_hull_meV_per_atom": 0, "magnetic_order": "ferromagnetic", "kind_of_order_is_decided_in_this_method": false}, "notes_on_the_results": {"notes": ["Electrons, whose edge lies at a point near k = (0.03, 0.17, 0.01): 12.8 mₑ along b, 36.2 along c and 170 normal to the bc plane, with a harmonic mean of 26.9. Their density-of-states mass, that of one band with both spins which would hold as many carriers as all their valleys do, is 12.6 mₑ. At the edge's own wavevector, the next band of its spin lies 0.05 eV higher. Among the states within 0.1 eV of the edge, that vertical distance falls to zero. The other spin's edge lies about 3.90 eV higher.", "HSE06 puts the conduction bottom at zone-boundary point k = (0.5, 0, 0), so the electrons' masses may differ from these.", "HSE06 puts the valence top at zone-boundary point k = (0.5, 0.5, 0), so the holes' masses may differ from these.", "The gap of these bands, 0.55 eV, is well under HSE06's, 3.14, so their edges may be other states than the real ones, or have other shapes.", "The remaining notes are on the crystal's structure and ground state.", "Its Eu has a moment of about 6 μB, which marks it as trivalent, or nearly so. The real trivalent ion has no moment in its ground state, since its orbital moment, which is left out here, cancels its spin. r²SCAN also puts its one empty majority-spin 4f level at or just above the Fermi level, which closes any real gap or makes it far too narrow.", "The magnetic order is undecided, since the lowest states are too close to rank with confidence."], "on_the_method": {"known_error": "We have no test on magnets or on bands as narrow as its electrons' and holes', whose masses depend strongly on the functional, and whose real carriers often hop as small polarons."}}, "run_times": {"this_property": ["r²SCAN single point with band energies, 9 runs (68 atoms, 72 k-points, spin-polarised): from 51 s (bands at 1 k-point) to 20 min (bands at 160 k-points) on 16 vCPUs (AMD EPYC), summing to 38 min.", "BoltzTraP2, band interpolation and Boltzmann transport (68 atoms, 31 bands, 216 irreducible k-points): 9 s on 4 vCPUs (AMD EPYC).", "Together these used 10 vCPU-hours."]}}